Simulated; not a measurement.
{"material": "amorphous SiO₂/largely crystalline HfO₂ with an oxide layer of 75% Mo and 25% Pb", "family": "dipole layers between amorphous silica and largely crystalline hafnia", "design": {"dopant": "Mo", "codopant": "Pb", "share": 25}, "added_cations_1e14_per_cm2": {"Mo": 5.44, "Pb": 1.81}, "method": "Learned potentials made this structure. NEP89 quenched the two films, and PET-MAD relaxed them, and then, with every mass set to 25 u, melted the middle of the stack at 5000 K, held it at 3200 K for 4.5 ps, cooled it to 1400 K in 9 ps and then to 100 K, and relaxed it. r²SCAN at 500 eV (PAW, Γ point, dipole correction) then relaxed it for up to 12 steps, towards 0.12 eV/Å. Atoms tagged 0 stayed where the potentials put them, and those tagged 2 moved as one body. The undoped stacks' and crystalline oxides' values were calculated beforehand in the DFT code, with the same PAW files. A threshold shift is the vacuum step of a blank, which is the same stack with a layer of HfO₂, less this stack's.", "check_against_measurements": "This method missed its check: for six elements, differences between mean shifts were 0.32 V off, where 0.25 was allowed and predicting no change gives 0.44. That supports a large change's direction, and not its size. The other quantities are unchecked. No measured shift was compared for Mo. No measured shift was compared for Pb.", "limits": "There is no silicon channel, gate metal or fixed charge, and the layer was put at the interface by hand. The potentials have no explicit long-range electrostatics. PET-MAD's energies favour large dipoles more than r²SCAN's do, so it probably exaggerates differences between layers. The slab's free faces can set its gap. The melt's height is fixed by an assumed volume for each oxide, which the added thickness mostly repeats.", "note": "This is one small glass. Its step scatters from glass to glass by 0.6 to 1.2 V, depending on the layer, so only the mean of many is a prediction. A state's shares are as the DFT code divides it among the atoms, and another division would give other shares.", "zero_of_the_shifts": "The blank only adds HfO₂ to HfO₂, which should shift nothing, yet its vacuum step lies 0.26 ± 0.05 V from that of the stack with no layer, for an unknown cause. So the zero of these shifts is unsure by about that much, and those from the blank were mostly more negative than the measured ones.", "threshold_shift_of_all_cells_V": {"mean": -0.467, "standard_error": 0.072, "cells": 124, "mean_from_the_stack_with_no_layer": -0.209}, "r2SCAN": {"vacuum_step_hafnia_less_silica_eV": -1.361, "slab_gap_eV": 2.376, "highest_filled_state_shares": {"O": 0.95, "Si": 0.0, "Hf": 0.03, "Mo": 0.01, "Pb": 0.0}, "lowest_empty_state_shares": {"O": 0.38, "Si": 0.0, "Hf": 0.05, "Mo": 0.58, "Pb": 0.0}, "threshold_shift_V": 0.216, "largest_force_left_eV_per_angstrom": 0.113, "dopants": {"Mo": {"effective_coordination_number": 4.22, "oxygen_bond_angstrom": 1.802, "share_of_its_oxygens_on_Si": 0.19, "share_of_its_oxygens_on_Hf": 0.42}, "Pb": {"effective_coordination_number": 2.88, "oxygen_bond_angstrom": 2.348, "share_of_its_oxygens_on_Si": 0.38, "share_of_its_oxygens_on_Hf": 0.12}}, "Si_O_Si_bridges": 45, "oxygens_on_one_Si": 6, "O_O_bonds": 0}, "structure_from_the_learned_potentials": {"cell_angstrom": [10.5, 10.5, 30.0], "elements": "O O O O O O O O O Si O O Si Si O Si Si Si O O O O O O O Si O O O O O Si O O O O O O O O O O Si Si Si O Si O O O Si O O O Si Si O O Si Si Si O Si O Si Si O O Si O Si Si O Hf O O Hf Hf Hf O O Hf Hf O O O O Hf O O O O Hf Hf Hf Hf Hf O O O O Hf Hf O O O Hf O Hf O O O Hf Hf O O Hf O O Hf O Hf O O O Hf Hf O O O O O O Hf O O O O O O O O O O O O O O O O O O O O Mo Pb O O Mo Mo Mo O O O Pb Mo O O O Mo O O", "tags": "0110111011010100010100100010011100100001110011011111110100010000010011112111221212211112112211111122211222221222112122222212122111112212221211111111111111111111111111111111", "positions_angstrom": [[2.528, 2.356, 7.568], [2.527, 7.728, 10.852], [9.704, 0.655, 10.388], [9.384, 2.866, 5.296], [2.383, 3.138, 12.009], [10.356, 4.038, 11.861], [9.308, 10.091, 12.81], [5.701, 1.542, 7.954], [4.028, 2.383, 9.933], [2.372, 8.477, 9.424], [9.777, 0.232, 5.565], [0.294, 6.424, 11.071], [1.121, 2.605, 8.342], [9.533, 0.976, 11.985], [4.651, 5.591, 5.026], [5.046, 5.304, 8.18], [5.757, 1.38, 6.341], [10.018, 9.764, 9.569], [10.267, 6.33, 7.381], [8.22, 1.905, 12.3], [6.161, 8.542, 7.683], [0.676, 4.146, 8.186], [3.581, 0.558, 14.139], [8.3, 8.687, 6.014], [2.06, 7.514, 8.166], [2.782, 2.344, 5.95], [3.106, 0.666, 11.56], [6.246, 7.569, 5.24], [6.214, 5.723, 7.148], [9.314, 8.661, 10.58], [1.139, 9.549, 9.522], [9.612, 5.322, 11.168], [2.756, 3.814, 5.262], [6.211, 10.37, 5.866], [6.642, 2.3, 10.294], [10.495, 1.789, 7.501], [9.468, 9.701, 8.02], [2.093, 6.323, 5.857], [4.251, 1.66, 5.728], [3.852, 9.101, 9.044], [1.434, 2.099, 9.847], [6.035, 8.242, 10.305], [6.706, 8.83, 6.186], [8.045, 3.649, 5.882], [4.253, 0.41, 12.675], [5.471, 1.511, 12.563], [3.29, 5.213, 5.844], [7.411, 8.294, 12.508], [0.327, 1.651, 12.659], [4.701, 6.633, 8.997], [2.738, 2.069, 10.82], [5.631, 4.088, 8.981], [6.987, 10.44, 11.164], [8.241, 5.581, 11.926], [1.117, 7.121, 6.895], [6.809, 1.475, 11.637], [1.428, 1.684, 5.301], [7.371, 4.934, 5.054], [9.78, 4.975, 8.147], [0.904, 3.17, 12.68], [6.162, 5.963, 5.543], [6.855, 2.518, 5.905], [9.676, 9.382, 6.449], [8.59, 4.231, 7.322], [10.389, 1.69, 5.869], [5.195, 8.17, 8.938], [3.717, 4.89, 7.375], [0.492, 8.458, 6.204], [6.274, 9.078, 11.622], [9.19, 5.072, 9.621], [5.467, 2.523, 9.232], [9.021, 8.602, 12.196], [3.587, 9.093, 24.974], [3.559, 4.145, 19.612], [0.056, 2.884, 21.125], [8.88, 8.358, 19.267], [1.838, 2.692, 24.544], [1.839, 7.941, 24.542], [0.207, 4.266, 19.579], [7.09, 6.652, 24.91], [3.562, 2.851, 21.233], [3.587, 5.277, 23.443], [5.338, 7.94, 24.542], [1.825, 3.001, 19.297], [7.824, 7.73, 16.068], [5.177, 10.281, 19.658], [7.16, 5.508, 21.251], [0.092, 0.027, 23.443], [10.116, 10.356, 17.506], [0.094, 8.056, 21.067], [0.086, 3.843, 24.967], [5.337, 9.407, 23.154], [1.831, 1.718, 20.884], [5.25, 1.536, 20.824], [5.478, 6.725, 20.784], [0.042, 9.548, 19.57], [7.299, 4.284, 19.299], [8.811, 0.392, 19.553], [0.089, 6.653, 24.91], [3.59, 1.403, 24.916], [1.839, 4.156, 23.152], [7.134, 9.517, 19.54], [8.58, 1.242, 17.684], [8.84, 9.411, 23.15], [1.84, 1.43, 22.962], [8.842, 6.682, 22.956], [8.838, 2.69, 24.537], [0.089, 9.094, 24.968], [8.795, 1.81, 20.943], [7.085, 3.841, 24.963], [5.335, 1.428, 22.956], [7.089, 1.401, 24.907], [8.858, 6.952, 20.837], [1.842, 6.889, 20.8], [5.338, 6.679, 22.959], [9.068, 2.892, 19.04], [5.336, 2.691, 24.537], [8.838, 4.16, 23.149], [8.844, 1.431, 22.954], [0.088, 5.276, 23.442], [1.841, 6.678, 22.959], [7.088, 0.025, 23.441], [0.151, 0.295, 21.251], [3.588, 3.844, 24.97], [4.78, 2.49, 19.132], [7.087, 5.276, 23.442], [3.588, 0.026, 23.448], [0.191, 5.54, 21.281], [3.454, 0.278, 21.276], [7.049, 8.041, 21.058], [3.605, 5.61, 21.274], [1.757, 8.383, 19.298], [1.841, 9.405, 23.15], [8.84, 7.943, 24.538], [7.063, 0.319, 21.299], [3.588, 6.652, 24.914], [0.089, 1.402, 24.914], [5.336, 4.158, 23.148], [6.116, 7.778, 18.71], [7.089, 9.092, 24.967], [7.017, 2.803, 20.74], [6.885, 2.77, 17.749], [8.972, 5.462, 19.437], [1.933, 0.304, 19.315], [0.254, 4.295, 17.206], [5.629, 3.248, 15.442], [2.042, 6.312, 13.418], [4.84, 9.05, 15.405], [4.933, 9.438, 12.458], [5.402, 5.18, 19.451], [3.734, 9.393, 17.819], [2.048, 9.477, 15.847], [5.288, 6.572, 16.118], [9.064, 4.908, 15.053], [3.655, 10.171, 15.783], [7.337, 6.076, 13.777], [9.867, 7.578, 13.095], [9.336, 2.225, 15.938], [1.362, 7.422, 12.338], [6.62, 6.947, 17.093], [5.129, 2.818, 17.009], [3.799, 8.077, 20.568], [4.197, 1.236, 16.711], [1.495, 8.991, 13.054], [10.251, 9.192, 15.549], [3.356, 9.589, 19.493], [7.173, 10.433, 17.684], [7.296, 5.347, 17.482], [3.97, 4.088, 17.414], [10.192, 3.764, 15.65], [0.955, 3.56, 14.294], [1.878, 5.521, 19.331]]}, "structure_after_r2SCAN": {"cell_angstrom": [10.5, 10.5, 30.0], "elements": "O O O O O O O O O Si O O Si Si O Si Si Si O O O O O O O Si O O O O O Si O O O O O O O O O O Si Si Si O Si O O O Si O O O Si Si O O Si Si Si O Si O Si Si O O Si O Si Si O Hf O O Hf Hf Hf O O Hf Hf O O O O Hf O O O O Hf Hf Hf Hf Hf O O O O Hf Hf O O O Hf O Hf O O O Hf Hf O O Hf O O Hf O Hf O O O Hf Hf O O O O O O Hf O O O O O O O O O O O O O O O O O O O O Mo Pb O O Mo Mo Mo O O O Pb Mo O O O Mo O O", "tags": "0110111011010100010100100010011100100001110011011111110100010000010011112111221212211112112211111122211222221222112122222212122111112212221211111111111111111111111111111111", "positions_angstrom": [[2.528, 2.356, 7.568], [2.573, 7.83, 10.84], [9.745, 0.667, 10.373], [9.384, 2.866, 5.296], [2.483, 3.133, 11.933], [10.441, 4.022, 11.779], [9.399, 10.091, 12.789], [5.701, 1.542, 7.954], [4.088, 2.307, 9.913], [2.4, 8.52, 9.381], [9.777, 0.232, 5.565], [0.419, 6.413, 11.05], [1.121, 2.605, 8.342], [9.598, 0.982, 11.974], [4.651, 5.591, 5.026], [5.046, 5.304, 8.18], [5.757, 1.38, 6.341], [10.055, 9.782, 9.55], [10.267, 6.33, 7.381], [8.275, 1.894, 12.283], [6.161, 8.542, 7.683], [0.676, 4.146, 8.186], [3.75, 0.472, 14.138], [8.3, 8.687, 6.014], [2.06, 7.514, 8.166], [2.782, 2.344, 5.95], [3.132, 0.631, 11.563], [6.246, 7.569, 5.24], [6.214, 5.723, 7.148], [9.408, 8.658, 10.571], [1.179, 9.598, 9.462], [9.71, 5.342, 11.151], [2.756, 3.814, 5.262], [6.211, 10.37, 5.866], [6.719, 2.297, 10.257], [10.495, 1.789, 7.501], [9.468, 9.701, 8.02], [2.093, 6.323, 5.857], [4.251, 1.66, 5.728], [3.886, 9.118, 9.014], [1.467, 2.074, 9.832], [6.099, 8.221, 10.278], [6.706, 8.83, 6.186], [8.045, 3.649, 5.882], [4.325, 0.377, 12.634], [5.525, 1.494, 12.495], [3.29, 5.213, 5.844], [7.498, 8.275, 12.486], [0.399, 1.67, 12.63], [4.698, 6.634, 8.999], [2.791, 2.019, 10.78], [5.625, 4.095, 9.0], [7.069, 10.421, 11.128], [8.394, 5.652, 11.973], [1.117, 7.121, 6.895], [6.877, 1.456, 11.595], [1.428, 1.684, 5.301], [7.371, 4.934, 5.054], [9.78, 4.975, 8.147], [1.009, 3.178, 12.596], [6.162, 5.963, 5.543], [6.855, 2.518, 5.905], [9.676, 9.382, 6.449], [8.59, 4.231, 7.322], [10.389, 1.69, 5.869], [5.216, 8.164, 8.939], [3.717, 4.89, 7.375], [0.492, 8.458, 6.204], [6.366, 9.054, 11.595], [9.216, 5.109, 9.625], [5.514, 2.521, 9.227], [9.095, 8.601, 12.185], [4.151, 9.068, 24.785], [4.1, 4.104, 19.413], [0.605, 2.856, 20.926], [9.439, 8.31, 19.078], [2.402, 2.667, 24.354], [2.402, 7.916, 24.352], [0.745, 4.238, 19.371], [7.654, 6.627, 24.721], [4.109, 2.821, 21.042], [4.151, 5.252, 23.254], [5.902, 7.915, 24.353], [2.361, 2.961, 19.092], [7.906, 7.596, 15.759], [5.746, 10.242, 19.532], [7.716, 5.468, 21.053], [0.656, 0.002, 23.254], [10.691, 10.356, 17.318], [0.648, 8.025, 20.872], [0.65, 3.818, 24.778], [5.901, 9.382, 22.965], [2.376, 1.692, 20.688], [5.82, 1.521, 20.642], [6.034, 6.686, 20.606], [0.608, 9.508, 19.372], [7.84, 4.239, 19.098], [9.372, 0.338, 19.385], [0.653, 6.628, 24.721], [4.153, 1.378, 24.727], [2.403, 4.132, 22.963], [7.705, 9.47, 19.391], [9.132, 1.157, 17.504], [9.404, 9.386, 22.961], [2.404, 1.405, 22.773], [9.405, 6.657, 22.766], [9.402, 2.665, 24.347], [0.653, 9.07, 24.778], [9.353, 1.774, 20.752], [7.649, 3.816, 24.774], [5.899, 1.403, 22.767], [7.653, 1.376, 24.718], [9.418, 6.906, 20.643], [2.399, 6.854, 20.612], [5.902, 6.654, 22.769], [9.597, 2.842, 18.847], [5.9, 2.666, 24.348], [9.401, 4.135, 22.959], [9.408, 1.406, 22.765], [0.652, 5.251, 23.252], [2.405, 6.654, 22.769], [7.652, -0.0, 23.252], [0.723, 0.265, 21.053], [4.152, 3.819, 24.78], [5.314, 2.428, 18.95], [7.651, 5.252, 23.252], [4.152, 0.001, 23.258], [0.73, 5.514, 21.081], [4.001, 0.241, 21.089], [7.621, 8.0, 20.907], [4.154, 5.581, 21.083], [2.34, 8.355, 19.138], [2.405, 9.38, 22.961], [9.403, 7.918, 24.349], [7.639, 0.295, 21.121], [4.152, 6.627, 24.724], [0.652, 1.377, 24.724], [5.9, 4.133, 22.958], [6.611, 7.734, 18.625], [7.653, 9.068, 24.778], [7.564, 2.765, 20.545], [7.391, 2.705, 17.56], [9.502, 5.421, 19.224], [2.523, 0.268, 19.116], [0.641, 4.372, 17.045], [6.111, 3.205, 15.244], [2.162, 6.291, 13.321], [5.346, 9.021, 15.177], [5.005, 9.414, 12.389], [5.938, 5.134, 19.281], [4.35, 9.328, 17.687], [2.595, 9.2, 15.846], [5.416, 6.488, 16.22], [9.279, 4.964, 14.945], [4.134, 10.037, 15.729], [7.315, 5.889, 13.779], [10.025, 7.616, 13.042], [9.701, 2.254, 15.775], [1.454, 7.444, 12.318], [6.884, 6.864, 16.975], [5.65, 2.751, 16.823], [4.343, 8.056, 20.448], [4.746, 1.149, 16.547], [1.634, 8.973, 13.179], [10.871, 9.067, 15.324], [3.939, 9.561, 19.367], [7.73, 10.342, 17.529], [7.689, 5.297, 17.291], [4.484, 4.012, 17.239], [10.449, 3.848, 15.531], [1.18, 3.637, 14.171], [2.422, 5.488, 19.145]]}, "run_times": ["melt and quench of 2 cells with the learned potential PET-MAD, 64 runs (172 atoms): 2,298 to 9,386 s each on 4 vCPUs (AMD EPYC, Intel Xeon).", "r²SCAN relaxation, 128 runs (172 atoms): 112 to 1,208 s each on 16 vCPUs (AMD EPYC, Intel Xeon).", "HSE06 single point, 4 runs (172 atoms): 526 to 946 s each on 16 vCPUs (AMD EPYC, Intel Xeon)."]}